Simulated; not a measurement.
{"formula": "CaPdP2O7", "space_group": "Imma", "property": "point defect", "of": {"defect": "O vacancy", "site": ["O", "16j", 0.2192, 0.1374, 0.4434]}, "method": {"name": "r²SCAN supercell at one k-point, searched from several starting structures in PBEsol, corrected for its size, and set against HSE06's band edges", "program": "VASP 6.6.1, with our DFT code for the band edges and the permittivity, and pydefect 0.10.1 for the correction", "known_error": "Seven anion vacancies' levels were 0.6 eV from measured ones on average; formation energies were 0.5 eV off for Schottky and Frenkel pairs, nearly all in halides, and a like calculation of neutral oxygen vacancies was 0.8 eV off."}, "notes": ["O₂ is taken as no richer than at 1000 K and 1 bar, and all else is at 0 K.", "Only the nearest neighbours are listed, so longer bonds may be left out."], "caution": "Some of these results are doubtful; see the notes after them.", "values": {"host_band_gap_eV": 2.37, "stable_charges": [0], "further_charges_may_be_stable": true, "transition_levels": [], "formation_energy_with_fermi_level_at_valence_band_top_eV": {"0": 2.2}, "formation_energy_with_fermi_level_in_mid_gap_eV": 2.2, "growth_for_these_energies": {"favours_the_defect": "most", "chemical_potentials_from_elements_at_0_K_eV": {"O": -1.32}, "in_equilibrium_with": ["elemental Pd", "solid CaP₂O₆"]}, "opposite_growth": {"chemical_potentials_from_elements_at_0_K_eV": {"O": -1.1}, "in_equilibrium_with": ["O₂ gas at 1000 K and 1 bar"], "adds_to_formation_energy_eV": 0.22}}, "structure": {"cell": {"a": 5.873, "b": 12.963, "c": 7.26}, "sites": [["Ca", "4a", 0, 0, 0], ["Pd", "4c", 0.25, 0.25, 0.25], ["P", "8h", 0, 0.1398, 0.5616], ["O", "4e", 0, 0.25, 0.6632], ["O", "8h", 0, 0.0574, 0.7031], ["O", "16j", 0.2192, 0.1374, 0.4434]], "relaxed_in": "r²SCAN", "starting_structure": "a calculated one from the Materials Cloud three-dimensional crystals database, as copied in the data set Massive Atomic Diversity"}, "ground_state": {"method": "r²SCAN", "program": "our DFT code", "energy_above_hull_meV_per_atom": 0, "magnetic_order": "none"}, "notes_on_the_results": {"notes": ["Charges from +2 to 0 were calculated, in a supercell of 110 atoms whose images lie 11.5 Å apart. There, at one mean-value k-point, away from Γ, VASP relaxed six defect structures with PBEsol, and then, with r²SCAN, the best at each charge that the defect held. A relaxation stops, often at its first step in the second functional, once it is predicted to gain under 4 meV more in the first or 8 meV in the second, and that gain is counted. One that runs out of steps may have up to 50 meV left. The size correction (after Kumagai and Oba) uses a static permittivity of 6.6 to 15.7 by axis. Of three sites it is on the one that is lowest at a charge of +2, by 0.64 and 0.66 eV in PBEsol. Its other charges were started only there, and on another site its levels may differ.", "Aligned by the mean electrostatic potential, HSE06's valence-band top lies 0.99 eV below r²SCAN's, and its conduction-band bottom 0.66 eV above r²SCAN's, whose gap is 0.72 eV with the supercell's settings. Unless it is said below, a deep level stays put while those edges move, so its depth changes by that edge's shift.", "The defect is neutral at every Fermi level, with no level in the gap.", "At a charge of 0, one O atom nearby moves 1.2 Å, to lie between two empty sites, and then has 1 P at 1.49 Å.", "No run was made at a negative charge, since the search stops where PBEsol shows no level of the defect's own for more electrons, so such a state isn't ruled out.", "The remaining notes are on the crystal's structure and ground state.", "In our tests on compounds of Rh, Ir, Pd, Pt or Au with oxygen or a halogen, so narrow a gap in r²SCAN was typically 45 to 65% narrower than HSE06's, which may itself be too wide."]}, "run_times": {"this_property": ["Our DFT code, r²SCAN single point (22 atoms, 32 k-points): 9 s on 4 vCPUs (AMD EPYC).", "Our DFT code, HSE06 single point with band energies (22 atoms, 75 k-points, bands at 2 k-points): 2.6 min on 16 vCPUs (AMD EPYC).", "Our DFT code, r²SCAN single point with band energies (22 atoms, 75 k-points, bands at 4 k-points): 14 s on 4 vCPUs (AMD EPYC).", "Our DFT code, r²SCAN DFPT Γ-point phonons, permittivity and Born charges with their ground state (22 atoms, 135 k-points, further k-points of its own for the field's response): 3.1 min on 16 vCPUs (AMD EPYC).", "pydefect, finite-size charge corrections, 5 runs: 3 s each on 4 vCPUs (AMD EPYC), summing to 15 s.", "Its runs, timed or not, include those on the perfect crystal, and any on an element, but not those behind its hull of competing phases."]}}